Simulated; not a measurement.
{"formula": "Tl3VSe4", "space_group": "I-43m", "property": "lattice thermal conductivity", "of": {"temperature_K": 600}, "method": {"name": "the phonons' Boltzmann equation with three-phonon, four-phonon and isotope scattering, and wave-like tunnelling between branches, on forces from r²SCAN+rVV10", "program": "The DFT code, phono3py 4.13 and FourPhonon 1.3, with our own scripts for the force constants", "known_error": "In our tests near 300 K, some in PBEsol, crystals that were too anharmonic for this method or had imaginary modes came out at 0.3 to 4 times the measured value."}, "notes": ["The crystal is taken as perfectly ordered, and any mixing of its elements on one kind of site, as in a solid solution, would usually lower the conductivity, and greatly if their masses differ widely.", "Wavevectors q are in the reciprocal axes of the conventional cell.", "The vibrations are calculated without spin–orbit coupling, which can shift them with such heavy atoms.", "The remaining notes are on the crystal's structure and ground state.", "The gap in r²SCAN+rVV10 is typically 20 to 30% too narrow, by our tests."], "caution": "Some of these results are doubtful; see the notes after them.", "structure": {"cell": {"a": 7.729}, "sites": [["Tl", "6b", 0, 0.5, 0.5], ["V", "2a", 0, 0, 0], ["Se", "8c", 0.1703, 0.1703, 0.1703]], "relaxed_in": "r²SCAN+rVV10", "starting_structure": "a calculated one from the Materials Project"}, "values": {"conductivity_W_per_m_K": null}, "measured": ["The measured thermal conductivity of the lattice is 0.3 W/(m K) (quoted by Zhu et al., Energy & Environmental Science, 2021).", "Defects scatter too, so a real sample's value tends to lie below a perfect crystal's."], "ground_state": {"method": "r²SCAN+rVV10", "program": "dft", "energy_above_hull_meV_per_atom": 0, "magnetic_order": "none"}, "notes_on_the_results": {"notes": ["The conductivity isn't settled, since at 600 K the calculated widths of its phonons are on average 23.6% of their frequencies, counting none as over 100%, and we trust this perturbation theory only up to 8%. Without four-phonon scattering, whose calculated rates are unsure once they are so high, the mean width would be 10.1%. The fitted force constants give no imaginary phonon.", "The solution itself came to 0.19 W/(m K), as a mean over directions. That and the figures below may be far off, and count as no values. In our tests, crystals that were too anharmonic mostly came out at 0.4 to 0.9 times their measured conductivities, but CuI at 4 times. The force constants were fitted to the forces in 78 randomly displaced supercells, with Born charges found by perturbation theory with r²SCAN.", "The heat capacity is 1.42 MJ/(m³ K). In displacements as large as classical thermal motion's, the cubic forces are 28% of the harmonic ones. The strongest bonds set that figure, which says little of a loosely held atom. Over all the modes, most of which carry little heat, the phonons' widths are on average 23.6% of their frequencies, and would be 10.1% without four-phonon scattering. Four-phonon collisions make 48% of the scattering of those that carry the heat.", "Half of the heat is carried by phonons below 22 cm⁻¹, and nine tenths below 82, in a spectrum that reaches 379 and whose widest gap runs from 235 to 374. Half is carried by free paths of over 0.57 nm, in modes that hold 2.9% of the heat capacity. Half is carried by phonons that are faster than 0.91 km/s, and half by those that live longer than 0.60 ps. These medians follow whichever modes still carry the heat, so more scattering can raise them.", "By frequency, in steps of 10 cm⁻¹ from zero, the shares of the heat are 17, 28, 11, 8, 8, 8, 5, 5 and 6%, with 5% above 90. By branch, counted from the lowest at each wavevector, the first 6 carry 14, 24, 15, 3, 4 and 4%, and the other 18 together 36%.", "These are the 8 modes with the largest shares of the heat on this mesh of 1,331 wavevectors, each with its number of equivalent wavevectors, its frequency, speed and lifetime, and their joint share: branch 2 at q = (1/11, 1/11, 0), ×12, 9 cm⁻¹, 1.5 km/s, 10 ps, 10.4%; branch 3 at q = (1/11, 1/11, 0), ×12, 13 cm⁻¹, 2.1 km/s, 2.6 ps, 5.5%; branch 1 at q = (1/11, 1/11, 0), ×12, 5 cm⁻¹, 0.91 km/s, 10 ps, 4.1%; branch 1 at q = (2/11, 1/11, 1/11), ×24, 11 cm⁻¹, 1.2 km/s, 3.5 ps, 3.3%; branch 2 at q = (2/11, 1/11, 1/11), ×24, 12 cm⁻¹, 1.3 km/s, 2.3 ps, 2.8%; branch 3 at q = (2/11, 1/11, 1/11), ×24, 21 cm⁻¹, 1.7 km/s, 1.3 ps, 2.8%; branch 3 at q = (2/11, 0, 0), ×6, 20 cm⁻¹, 2.1 km/s, 2.0 ps, 1.9%; branch 2 at q = (3/11, 1/11, 0), ×24, 12 cm⁻¹, 1.3 km/s, 1.4 ps, 1.5%. The modes nearest Γ also stand for the longer waves that the mesh misses, so their shares, and those of the lowest frequencies, depend on the mesh. The four-phonon rates are sampled at random, so the lifetime and share of a mode that is scattered mostly that way can be far off.", "It would be 45% higher without four-phonon scattering, 2% higher with one isotope of each element, and the same by relaxation times. Tunnelling between modes gives 68% of it, or 0.13 W/(m K), which is left out of the shares of the heat above. Our own correction for the longest sound waves, which phono3py's mesh samples poorly, gives 3% of the conductivity. In grains of 100 nm, whose walls scatter every phonon, it is 0.19 W/(m K), or 100% as much. That includes 0.13 W/(m K) of tunnelling, which was calculated again with the walls' scattering added to the modes' widths. Of the heat in those grains, tunnelling aside, half is carried below 25 cm⁻¹ and nine tenths below 82, and the lowest three branches carry 51%. Tunnelling isn't calculated again for the mean values without four-phonon scattering and with one isotope of each element, but is held at 0.13 W/(m K).", "By the fitted force constants, the lowest optical mode at Γ is 31 cm⁻¹, with 79% of its kinetic energy on Tl and 21% on Se; and the lowest mode of the waves that double the cell, at H, is 10 cm⁻¹, with 90% of its kinetic energy on Tl. Under 40 cm⁻¹ the fit can be off by tens of cm⁻¹, and can hide a weak instability. A mode can be low because its atoms are heavy, so these shares needn't show which atom is held most loosely.", "At 600 K its phonons are strongly damped. Heat then also shifts their frequencies, which is left out, and can change the value by a third or more.", "A separate calculation of its harmonic spectrum, by frozen waves, found no imaginary mode at its own wavevectors."]}, "run_times": {"this_property": ["Drawing of randomly displaced supercells: 1 s on 4 vCPUs (Intel Xeon).", "r²SCAN+rVV10 single point, 74 runs: from 9 s (24 atoms, 12 k-points) to 38 s (24 atoms, 36 k-points) on 16 vCPUs, summing to 19 min.", "r²SCAN+rVV10 single point, 8 runs (24 atoms, 9 k-points): 23 to 26 s each on 4 vCPUs (AMD EPYC), summing to 3.2 min.", "r²SCAN DFPT permittivity and Born charges with their ground state (8 atoms, 4×4×4 k-mesh, further k-points of its own for the field's response): 50 s on 4 vCPUs (AMD EPYC).", "phono3py and FourPhonon, phonon Boltzmann transport with three-phonon scattering and randomly sampled four-phonon processes, after a fit of force constants to given forces (8 atoms, 1,331 three-phonon q-points): 95 s on 16 vCPUs (Intel Xeon).", "Together these used 5.8 vCPU-hours."]}}